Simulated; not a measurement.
{"formula": "K5Li2PrF10", "space_group": "Pnma", "property": "effective masses", "method": {"name": "r²SCAN without spin–orbit coupling or phonons, as the bare bands' conductivity masses, averaged over each edge's carriers at 300 K", "program": "Our DFT code and BoltzTraP2 26.3.1"}, "notes": ["A carrier's mass is the harmonic mean over directions.", "The distance to the next band is the least at one k-point, among the states within 0.1 eV of the edge.", "Real 4f levels, which are left out, can lie within the gap, and then take the place of a band edge.", "Values are capped at 50 mₑ. A heavier mass is only rough, and the interpolation's noise can make it far too light.", "The remaining notes are on the crystal's structure and ground state.", "Pr is calculated as trivalent, with its 4f electrons held in the core, so their moment and levels are left out. Its PAW file is pslibrary's, regenerated with an added f projector that was set by agreement with VASP.", "Pr's filled 4f level can really lie above the anions' bands, and narrow the gap greatly.", "The gap in r²SCAN is usually too narrow, unless a real 4f level lies inside it."], "caution": "Some of these results are doubtful; see the notes after them.", "structure": {"cell": {"a": 20.516, "b": 7.776, "c": 6.889}, "sites": [["K", "4c", 0.1391, 0.25, 0.0596], ["K", "8d", 0.0435, 0.5214, 0.7465], ["K", "8d", 0.2169, 0.0268, 0.5734], ["Li", "4c", 0.0777, 0.25, 0.4691], ["Li", "4c", 0.3254, 0.25, 0.3386], ["Pr", "4c", 0.3925, 0.25, 0.7589], ["F", "4c", 0.1261, 0.25, 0.6861], ["F", "4c", 0.2393, 0.25, 0.2909], ["F", "4c", 0.2785, 0.25, 0.8084], ["F", "4c", 0.3683, 0.25, 0.1065], ["F", "4c", 0.4826, 0.25, 0.5382], ["F", "4c", 0.4916, 0.25, 0.9541], ["F", "8d", 0.0898, 0.0435, 0.3421], ["F", "8d", 0.1486, 0.5737, 0.9915]], "relaxed_in": "r²SCAN", "starting_structure": "a measured one from the Crystallography Open Database"}, "values": {"electron_mass_mₑ": 0.59, "electron_masses_by_direction_mₑ": {"along a": 0.56, "along c": 0.61, "along b": 0.61}, "electron_density_of_states_mass_mₑ": 0.59, "effective_density_of_conduction_states_at_300_K_per_cm3": 1.2e+19, "conduction_bottom_at": "Γ", "distance_to_the_next_conduction_band_eV": 0.15, "hole_mass_mₑ": 16, "hole_masses_by_direction_mₑ": {"along a": 6.3, "along b": 44, "along c": "over 50"}, "hole_density_of_states_mass_mₑ": 15, "effective_density_of_valence_states_at_300_K_per_cm3": 1.4e+21, "valence_top_at": "Γ", "distance_to_the_next_valence_band_eV": 0.0}, "ground_state": {"method": "r²SCAN", "program": "our DFT code", "energy_above_hull_meV_per_atom": 0, "magnetic_order_without_4f_moments": "none"}, "notes_on_the_results": {"notes": ["Holes, whose edge lies at Γ: 6.27 mₑ along a, 43.7 along b and 100 along c, with a harmonic mean of 15.6. Their density-of-states mass, with all bands and valleys, is 14.5 mₑ. At the edge's own wavevector, the next band lies 0.04 eV lower. Among the states within 0.1 eV of the edge, that vertical distance falls to zero."], "on_the_method": {"known_error": "We have no test on bands as narrow as its holes', whose masses depend strongly on the functional, and whose real carriers often hop as small polarons."}}, "run_times": {"this_property": ["Our DFT code, r²SCAN single point with band energies, 6 runs (72 atoms, 12 k-points): from 43 s (bands at 18 k-points) to 7.6 min (bands at 320 k-points) on 16 vCPUs (Intel Xeon), summing to 22 min.", "BoltzTraP2, band interpolation and Boltzmann transport (72 atoms, 36 bands, 279 irreducible k-points): 12 s on 4 vCPUs (AMD EPYC).", "Together these used 5.8 vCPU-hours."]}}